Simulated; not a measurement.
{"formula": "BiAmO2Cl2", "space_group": "P4mm", "property": "refractive index and optical absorption", "method": {"name": "r²SCAN by independent particles, moved to HSE06's gap, without excitons, local fields, phonons or spin–orbit coupling", "program": "dft", "known_error": "In our test on PbTe, whose gap spin–orbit coupling nearly closes, this method falsely made it a solar cell of 28% efficiency."}, "notes": ["Spin–orbit coupling, which is left out, splits a partly filled f shell, and may change the gap and this spectrum markedly.", "The onsets share the error of HSE06's gap. We have no test on such magnets, and in our tests on four magnetic dioxides of actinides HSE06 missed the measured gap by 0.3 eV on average.", "The remaining notes are on the crystal's structure and ground state.", "Nearly all the compounds of Am from which the hull is built are copies of like elements' compounds, so a missing competing phase is likelier than usual.", "A partly filled 5f shell has several states in r²SCAN, and a calculation can end in one that is up to 0.1 eV per atom above the lowest, with another gap and another ranking of the magnetic orders. In our tests against measurement, r²SCAN bound trivalent americium too weakly, by about 0.8 eV for each Am atom, and tetravalent by 0.4. So it can make americium divalent where it really isn't.", "The ground state's moments on americium are the spins alone, without the orbital moments that spin–orbit coupling brings. In trivalent americium, the usual kind, the orbital moment cancels the spin, so americium may really have no moment.", "r²SCAN puts the filled 5f levels of americium too high and the empty ones too low, so the real gap may be much wider than r²SCAN's, as it was by 1.5 to 2 eV in our tests of three dioxides.", "With spin–orbit coupling a gap in r²SCAN is usually too narrow, so it needn't be nearer the real one than the gap without.", "r²SCAN can choose the wrong magnetic order, or give one to a crystal that really has none."], "caution": "Some of these results are doubtful; see the notes after them.", "values": {"refractive_index_at_long_wavelengths": 2.1, "electronic_permittivity": 4.42, "refractive_index_at_589_nm": 2.16, "refractive_index_at_589_nm_by_polarisation": {"across c": 2.19, "along c": 2.08}, "birefringence_at_long_wavelengths": 0.094, "birefringence_at_589_nm": 0.115, "abbe_number": null, "onset_of_direct_absorption_at_1_per_μm_eV": 2.78, "onset_above_band_gap_eV": 0.3, "onset_of_direct_absorption_at_10_per_μm_eV": 5.86, "direct_absorption_at_589_nm_per_μm": 0, "efficiency_of_an_ideal_solar_cell_0.5_μm_thick_by_direct_absorption_percent": 6.3}, "structure": {"cell": {"a": 3.937, "c": 7.157}, "sites": [["Bi", "1a", 0, 0, 0], ["Am", "1b", 0.5, 0.5, 0.3479], ["O", "2c", 0.5, 0, 0.1644], ["Cl", "1a", 0, 0, 0.5098], ["Cl", "1b", 0.5, 0.5, 0.7858]], "relaxed_in": "r²SCAN", "starting_structure": "a guess, made by putting other elements into another crystal's structure, with its cell estimated from like compounds, by learned potentials and a fit to DFT's volumes"}, "ground_state": {"method": "r²SCAN", "program": "dft", "energy_above_hull_meV_per_atom": 0, "magnetic_order": "ferromagnetic", "kind_of_order_is_decided_in_this_method": false}, "notes_on_the_results": {"notes": ["Spin–orbit coupling takes much of r²SCAN's gap, so this spectrum, which lacks it, may be far from the real one.", "Every transition is moved up by 2.42 eV, which makes the least direct gap 2.72 eV, as in HSE06. The band gap in HSE06 is 2.49 eV, and without phonons nothing is absorbed between the two.", "The transition across r²SCAN's least direct gap, at Γ, is forbidden or nearly so: its Kane energy 2|p|²/m is under 0.01 eV. No transition at that point up to 3.0 eV higher has a mean Kane energy of 1 eV.", "Some polarisation reaches 1 per μm at 2.73 eV, and at 3.00 eV all of them do, a spread of 0.27 eV. By axis, it is first reached at 2.73 eV across c and 3.00 eV along c.", "Up to 10 eV, the mean ε₂, smoothed by 0.1 eV, has peaks of 0.64 at 3.6 eV, 1.0 at 6.1 eV and 8.4 at 8.6 eV.", "The mean index rises by 0.0546 from 656 to 486 nm, for an Abbe number of 21.2, which doesn't count, since the crystal absorbs at or near those wavelengths.", "Sunlight (AM1.5G) offers 6.4 mA/cm² above the band gap of 2.49 eV, of which a film 500 nm thick on a mirror, with no reflection at its front, absorbs 3.1 by direct transitions. With only the radiative loss of a perfect absorber with that gap, a film's efficiency would be 6.3%. That is as uncertain as the absorption near the edge.", "The shift exceeds the gap that it corrects, so the strength of the absorption near the edge is uncertain. Where that absorption is strong, the index is uncertain too, even at long wavelengths. In a magnet one shift for all transitions is crude, and those within an ion's own shell, which colour many such crystals, are missing. With Bi and Am, spin–orbit coupling could lower the edge by anything from almost nothing to about 1.2 eV, and no value from this spectrum is corrected for that. If p, d or f levels of Bi and Am form a band edge, spin–orbit coupling mixes them, which can brighten a weak or forbidden transition, though not one that parity forbids, and can shrink the spread between polarisations. r²SCAN misplaces the f levels of Am, so the transitions from or to them are unreliable.", "The remaining notes are on the crystal's structure and ground state.", "The magnetic order is undecided, since the lowest states are too close to rank with confidence."]}, "run_times": {"this_property": ["HSE06 single point with band energies, 2 runs (6 atoms, 64 k-points, bands at 2 k-points, spin-polarised): 37 to 56 s each on 16 vCPUs (Intel Xeon).", "PBEsol+U single point, 2 runs (6 atoms, 32 k-points, spin-polarised): 9 s each on 4 vCPUs (Intel Xeon).", "PBEsol+U search for the lowest filling of the orbitals (6 atoms, 32 k-points, spin-polarised, light settings): 24 s on 4 vCPUs (Intel Xeon).", "r²SCAN single point with independent-particle optics, 2 runs (6 atoms, 512 k-points, spin-polarised): 94 s (1 k-point for the optics, 20 empty bands) and 5.8 min (35 empty bands, k·p interpolation between the k-points) on 4 vCPUs (Intel Xeon).", "Together these used 57 vCPU-minutes."]}}